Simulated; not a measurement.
{"conductor": "Pd2Al3 (D513)", "space_group": "P-3m1 (164)", "shape": "a free-standing wire along [10-10]", "atoms_in_the_bare_cut's_repeat": "Al12Pd8", "nominal_diameter_nm_at_r²SCAN's_lattice": 0.74, "series": ["The wires of Pd2Al3 (D513) along [10-10]", "Conductors' bare wires of about 0.8 nm in diameter"], "about": "The ballistic conductance counts the channels that are open along the current, with the atoms at rest. It's the most that this perfect periodic structure could pass, with ideal contacts, and isn't a resistivity: a real line conducts far less once it's longer than a mean free path, and roughness can scatter its surface's states most.", "method": "Plane-wave PAW DFT in VASP, in r²SCAN, PBEsol, RPBE and PBEsol+SOC, at 450 eV, with the datasets Al and Pd, about 11 Å of vacuum and no dipole correction. The structure is r²SCAN's, and in PBEsol and RPBE it's scaled evenly to that method's own bulk volume, without being relaxed again. PBEsol+SOC adds spin–orbit coupling to PBEsol's converged potential, without further self-consistency. The self-consistent run, which gives the work function, has a Gaussian smearing of 0.06 eV, and k-points that span 60 Å or more. In its fixed potential we took the bands and their slopes at 25 k-points in r²SCAN, on a mesh that is 3 times as fine near the Fermi level. Our own script then continued each level linearly across its cell of that mesh, found the chemical potential at 300 K, and averaged the number of open channels over the electrons' energies. The bulk's values are calculated likewise, along the same direction. The nominal diameter and cross-section are those of a cylinder that holds the conductor's atoms at the bulk's mean volume for an atom. The excess energy is at 0 K, over as much of the bulk crystal as its atoms make. 1 fΩ m² is 10⁻¹⁵ Ω m², and one quantum is 77.5 µS.", "structure_found_by": "Of the round cuts of about this diameter through the crystal, we took the one that breaks the fewest bonds for its girth and keeps near the formula, by a count of bonds and not by DFT. It keeps r²SCAN's bulk lattice along its axis, in the shortest repeat. PBEsol relaxed all its atoms, both as cut and from a shaken start with no symmetry. The shaken one ended 1.270 eV lower, and r²SCAN then relaxed that. Longer repeats and other packings weren't searched, so it needn't be the lowest form, and a real wire might reconstruct or break up. r²SCAN's relaxation has 0.1 eV of smearing, and k-points that span 80 Å or more. With those it also tried a start with parallel moments and one with mixed signs. No moment of 0.1 μB stayed that lowers the cell by 3 meV, so the final runs start with no spin. r²SCAN was also searched again with its final run's settings, from parallel and mixed moments, and the lowest settled state is taken if it's over 3 meV lower, in that method alone and with no further relaxation.", "tests": "Our sums gave free electrons' exact conductance within 1% in one, two and three dimensions, but they can miscount at a node or a small gap, usually upwards, unless the mesh there is very fine. Several metals' bulk conductances are within about 1% of those that a second code, our DFT code, gave by another method, and CoSi's and CuAl2's within 3%. A finer mesh moved most tested bulks' by at most about 1%. In six wires, of Cu, Ru, Mo, NiAl, CoSi and NbAs, a cutoff of 600 eV, 5 Å more vacuum or denser k-points in the self-consistent run moved r²SCAN's conductance by at most 1.3%, its excess energy by 0.2% and its work function by 0.09 eV (2%). Two other settings matter more. ", "lab_check": "The conductance hasn't been checked against measurements. The work functions missed our check, on 24 clean faces of ten elements, in films of 1.5 nm or more, against Derry, Kern and Worth's recommended values (as arXiv:1902.07811 quotes them). On average r²SCAN's were 0.28 eV (5.9%) off, PBEsol's 0.20 eV (4.2%) and RPBE's 0.41 eV (8.7%), mostly too low, where our mark was 5%. Their changes between faces were 38 to 43% off, against a mark of 35%, though about 89% had the right sign.", "doubts": ["Some of these results are doubtful; see the notes after them."], "results": {"r²SCAN": {"ballistic_conductance_along": {"[10-10]": {"in_quanta_of_2e2_over_h": 2.43, "per_area_of_the_cross_section_per_fOhm_m2": 0.433, "the_bulk's_per_fOhm_m2": 0.548, "over_the_bulk's": 0.791, "quanta_with_the_chemical_potential_shifted_by_eV": {"-0.2": 1.07, "-0.1": 1.22, "+0.1": 3.23, "+0.2": 2.56}, "conductivity_over_the_bulk's_if_all_states_had_one_lifetime": 0.402}}, "density_of_states_at_the_chemical_potential_per_eV_and_atom_of_the_conductor": 0.497, "the_bulk's_density_of_states": 0.22, "work_function_eV": 4.37, "excess_energy_eV_per_atom": 0.88, "excess_energy_per_nominal_surface_J_m2": 1.65}, "PBEsol": {"lengths_scaled_by": 0.9976, "ballistic_conductance_along": {"[10-10]": {"in_quanta_of_2e2_over_h": 2.54, "per_area_of_the_cross_section_per_fOhm_m2": 0.454, "the_bulk's_per_fOhm_m2": 0.57, "over_the_bulk's": 0.797, "quanta_with_the_chemical_potential_shifted_by_eV": {"-0.2": 1.29, "-0.1": 1.19, "+0.1": 3.2, "+0.2": 2.37}, "conductivity_over_the_bulk's_if_all_states_had_one_lifetime": 0.4}}, "density_of_states_at_the_chemical_potential_per_eV_and_atom_of_the_conductor": 0.518, "the_bulk's_density_of_states": 0.239, "work_function_eV": 4.38, "excess_energy_eV_per_atom": 0.9, "excess_energy_per_nominal_surface_J_m2": 1.7}, "RPBE": {"lengths_scaled_by": 1.014, "ballistic_conductance_along": {"[10-10]": {"in_quanta_of_2e2_over_h": 2.45, "per_area_of_the_cross_section_per_fOhm_m2": 0.424, "the_bulk's_per_fOhm_m2": 0.56, "over_the_bulk's": 0.757, "quanta_with_the_chemical_potential_shifted_by_eV": {"-0.2": 1.15, "-0.1": 1.14, "+0.1": 3.39, "+0.2": 1.99}, "conductivity_over_the_bulk's_if_all_states_had_one_lifetime": 0.369}}, "density_of_states_at_the_chemical_potential_per_eV_and_atom_of_the_conductor": 0.581, "the_bulk's_density_of_states": 0.251, "work_function_eV": 4.22, "excess_energy_eV_per_atom": 0.702, "excess_energy_per_nominal_surface_J_m2": 1.28}, "PBEsol+SOC": {"lengths_scaled_by": 0.9976, "ballistic_conductance_along": {"[10-10]": {"in_quanta_of_2e2_over_h": 2.55, "per_area_of_the_cross_section_per_fOhm_m2": 0.457, "the_bulk's_per_fOhm_m2": 0.567, "over_the_bulk's": 0.806, "quanta_with_the_chemical_potential_shifted_by_eV": {"-0.2": 1.32, "-0.1": 1.2, "+0.1": 3.16, "+0.2": 2.56}, "conductivity_over_the_bulk's_if_all_states_had_one_lifetime": 0.392}}, "density_of_states_at_the_chemical_potential_per_eV_and_atom_of_the_conductor": 0.51, "the_bulk's_density_of_states": 0.239}}, "agreement_on_the_conductance_per_area": {"[10-10]": {"range_across_methods_as_percent_of_their_mean": 7, "it_is": "below the bulk's in every method"}}, "inside_the_wire": {"about": "In r²SCAN. The shares of the conductance along [10-10] weigh each state by its projections on the atoms' spheres, which favour d orbitals.", "a_bond_joins_atoms_of_the_ideal_cut_within_A": 3.08, "percent_of_the_bulk's_bonds_lost": 32, "mean_change_in_a_bond's_length_percent": 5.3, "widest_distance_across_between_nuclei_A": 6.1, "percent_of_atoms_that_lost_a_bond": 90, "percent_of_the_conductance_on_those": 83}, "structure_in_r²SCAN": {"repeat_A": [[7.3066, 0.0, 0.0]], "currents'_directions": {"[10-10]": [1.0, 0.0, 0.0]}, "atoms_A": [["Pd", 4.371, 3.651, 8.765], ["Al", 0.566, 2.905, 6.12], ["Pd", 1.799, 4.608, 7.88], ["Al", 3.937, 5.377, 6.668], ["Pd", 2.708, 3.79, 5.129], ["Al", 2.178, 2.727, 9.67], ["Pd", 6.418, 4.865, 6.936], ["Al", 5.656, 5.668, 9.523], ["Al", 5.132, 3.356, 5.26], ["Al", 1.084, 5.655, 5.546], ["Pd", 1.084, 1.353, 7.999], ["Al", 3.175, 2.246, 7.013], ["Al", 3.36, 4.76, 10.826], ["Al", 0.892, 5.288, 10.209], ["Pd", 5.73, 1.85, 7.036], ["Al", 6.887, 3.193, 8.838], ["Pd", 5.083, 7.282, 7.793], ["Al", 0.294, 6.954, 7.97], ["Pd", 2.383, 7.36, 6.758], ["Al", 2.969, 6.72, 9.048]]}, "notes_on_the_results": {"doubts": ["An atom moved by 2.1 Å from the ideal cut, so this has partly rebuilt itself, and may no longer have the named faces or the crystal's packing.", "One of PBEsol's two first relaxations ran out of steps, and might have ended lower.", "In PBEsol, RPBE and PBEsol+SOC the conductance changes by over half within 0.1 eV of the chemical potential, so a small error in the levels would move it much."]}, "run_times": ["r²SCAN relaxation of a bulk crystal, in VASP, 2 runs (5 atoms): 88 to 93 s each on 16 vCPUs (AMD EPYC, Intel Xeon).", "r²SCAN bands of a bulk crystal, in VASP (5 atoms): 320 s on 32 vCPUs (AMD EPYC).", "PBEsol relaxation of a bulk crystal, in VASP, 2 runs (5 atoms): 19 to 89 s each on 16 vCPUs (AMD EPYC).", "PBEsol bands of a bulk crystal, in VASP (5 atoms): 315 s on 32 vCPUs (Intel Xeon).", "RPBE relaxation of a bulk crystal, in VASP, 2 runs (5 atoms): 21 to 83 s each on 16 vCPUs (AMD EPYC).", "RPBE bands of a bulk crystal, in VASP (5 atoms): 164 s on 32 vCPUs (AMD EPYC).", "PBEsol bands with spin–orbit coupling of a bulk crystal, in VASP (5 atoms): 662 s on 32 vCPUs (AMD EPYC).", "PBEsol relaxation of a wire, in VASP, which ended unfinished, 5 runs (20 atoms): 544 to 899 s each on 32 vCPUs (AMD EPYC).", "PBEsol relaxation of a wire, in VASP (20 atoms): 316 s on 32 vCPUs (Intel Xeon).", "r²SCAN relaxation of a wire, in VASP (20 atoms): 1,869 s on 32 vCPUs (AMD EPYC).", "r²SCAN single point of a wire, in VASP, 4 runs (20 atoms): 298 to 737 s each on 32 vCPUs (AMD EPYC, Intel Xeon).", "r²SCAN bands of a wire, in VASP (20 atoms): 939 s on 32 vCPUs (AMD EPYC).", "r²SCAN single point of a bulk crystal, in VASP (5 atoms): 588 s on 16 vCPUs (Intel Xeon).", "PBEsol bands of a wire, in VASP (20 atoms): 335 s on 32 vCPUs (Intel Xeon).", "PBEsol single point of a bulk crystal, in VASP (5 atoms): 267 s on 16 vCPUs (Intel Xeon).", "RPBE bands of a wire, in VASP (20 atoms): 524 s on 32 vCPUs (AMD EPYC).", "RPBE single point of a bulk crystal, in VASP (5 atoms): 147 s on 16 vCPUs (AMD EPYC).", "PBEsol bands with spin–orbit coupling of a wire, in VASP (20 atoms): 1,272 s on 32 vCPUs (AMD EPYC)."]}